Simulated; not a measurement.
{"property": "migration barrier, by several methods", "host": "AlN", "host_structure": "wurtzite", "defect": "interstitial Na", "charge": 1, "unpaired_electrons": 0, "definition": "The highest point of the lowest path that was found on which the guest can travel without end in at least one direction, counted from the defect's lowest form (a form is a relaxed local minimum), at a fixed charge and spin. As for diffusion in equilibrium, the path needn't pass through that form, though a guest that starts there has to get out of it first. The guest may take a host atom's site while that atom stays beside it (within 3.3 Å for the lowest form, unless the path has a lower one, and about 4.7 Å on the way, or 0.3 Å more in the larger cell). It leaves out the energy to form the defect, and any trapping at others. That path is r²SCAN's, for travel within the (0 0 1) plane. Only this charge was tried. It needn't be the stable one at a given Fermi level.", "in_every_method": "The structures are r²SCAN's, in fixed supercells on the host's r²SCAN lattice, and the other methods' values are at those. A method shares the doubts of those that it builds on. There is no zero-point, thermal or spin–orbit term, and the two functionals have no added dispersion term. The values are for supercells with no spin polarisation, and a state with opposite moments on two parts of the defect can be lower. A charged cell has a uniform background, and no correction, which would nearly cancel in a barrier.", "check_against_measurements": "Only the two functionals were set against measurements of anything like this defect. The search can miss a lower form or path, which no later method would mend, and a measured barrier can include trapping or be along a harder direction.", "methods": [{"method": "r²SCAN", "program": "dft", "how": "Plane-wave PAW DFT, on the host's r²SCAN lattice, with the supercell fixed and all atoms free. Forms were relaxed from many starts and joined by climbing-image elastic bands, in r²SCAN at 420 eV, in 96 sites with one mean-value k-point. The search then went on from its low forms and hops in 300 sites with the Γ point. In all it took 102 relaxations and 58 bands in r²SCAN. r²SCAN's barrier is from single points on the deciding structures, at 520 eV with one mean-value k-point. Those runs were made earlier, and aren't among the times below.", "known_error": "It missed 10 loosely measured barriers of interstitials, most in nitrides, by 0.43 eV on average (at worst 1.15 too low).", "doubts": ["Some of these results are doubtful; see the notes after them."], "barrier_eV": 1.4, "notes_on_the_results": {"doubts": ["r²SCAN's barrier changed by +0.40 eV from the smaller supercell to the larger, so it may not be converged in the cell's size."]}}, {"method": "HSE06", "program": "dft", "how": "r²SCAN's value, plus the change from r²SCAN to HSE06 in self-consistent single points, in 96 sites at 520 eV with one mean-value k-point.", "known_error": "With its own structures it did about as well as r²SCAN on those.", "doubts": ["Some of these results are doubtful; see the notes after them."], "barrier_eV": 1.34, "notes_on_the_results": {"doubts": ["r²SCAN's value in the smaller cell, where this and the later corrections are taken, differs from the larger cell's by 0.42 eV."]}}, {"method": "RPA+ on r²SCAN's orbitals", "program": "dft", "how": "r²SCAN's value, plus the change from r²SCAN to exact exchange with random-phase correlation and a local short-range correction, evaluated once on r²SCAN's orbitals. That is for the whole cell of 96 sites at 500 eV, without the cores' correlation, at the one k-point (½, ½, 0).", "known_error": "It wasn't checked on this sort of defect, and was no nearer than r²SCAN to other guests' measured barriers. Another k-point moved its change by up to 0.24 eV in a test with a small gap, and by 0.03 or less in four others.", "barrier_eV": 1.58, "each_run_with_its_scf": ["7.6 minutes on 32 vCPUs, with 16 GiB", "7.7 minutes on 32 vCPUs, with 16 GiB"]}, {"method": "RPA+ on HSE06's orbitals", "program": "dft", "how": "HSE06's value, plus the change from HSE06 to exact exchange with random-phase correlation and a local short-range correction, evaluated once on HSE06's orbitals. That is for the whole cell of 96 sites at 500 eV, without the cores' correlation, at the one k-point (½, ½, 0).", "known_error": "It wasn't checked on this sort of defect, and was no nearer than r²SCAN to other guests' measured barriers. Other k-points moved its change by up to 0.05 eV in five hops in Si and Ge.", "barrier_eV": 1.57, "each_run_with_its_scf": ["9.9 minutes on 32 vCPUs, with 23 GiB", "10.3 minutes on 32 vCPUs, with 23 GiB"]}, {"method": "CCSD(T) embedded in RPA+", "program": "dft", "how": "The value in RPA+ on HSE06's orbitals, plus the change when coupled cluster with singles, doubles and perturbative triples replaces it for 72 electrons on and around 1 Na, 8 N and 7 Al, in the same cell and at the same k-point. It keeps about 8 to 11 virtual natural orbitals for each occupied one, with an MP2 correction for more. The rest of the crystal stays in RPA+.", "known_error": "It wasn't checked on this sort of defect, and was no nearer than r²SCAN to other guests' measured barriers. A larger region or more virtual orbitals moved it by up to 0.03 eV in five simple closed-shell hops.", "barrier_eV": 1.58, "each_run_with_its_scf_and_rpa": ["47.4 minutes on 32 vCPUs, with 43 GiB", "50.9 minutes on 32 vCPUs, with 42 GiB"]}], "warnings_in_those_runs": {"correlation_precision": "With these settings, the correlated method runs partly below double precision."}, "structures": {"about": "r²SCAN's places in the smaller cell, in Å, of the atoms near the change, at the minimum and then at the saddle, where like atoms are paired by nearness. The saddle needn't lie beside the minimum, so the arrows needn't show a single hop, and an atom's periodic image may be nearer to the guest than the place that is shown. A star marks CCSD(T)'s region.", "unit_cell_ang": [[3.107, 0.0, 0.0], [-1.553, 2.69, 0.0], [0.0, 0.0, 4.978]], "supercell_ang": [[0.0, 0.0, 9.957], [0.0, 10.762, 0.0], [-9.32, 5.381, 0.0]], "atoms": ["Na* 0.00 0.00 0.00 → 1.39 0.99 -0.03", "N* 1.58 0.91 1.03 → 1.55 0.89 1.93", "Al* 1.71 0.99 -0.97 → 1.56 0.89 -2.10", "N* 3.20 1.85 -1.50 → 3.10 1.79 -1.61", "N* 1.56 0.90 -3.92 → 1.56 0.89 -3.93", "N* 1.54 -0.89 -1.45 → 1.55 -0.90 -1.61", "Al* 3.12 1.80 1.64 → 3.17 1.82 1.85", "Al* 1.61 -0.93 1.69 → 1.56 -0.98 1.85", "N* 0.00 1.77 -1.45 → -0.01 1.79 -1.64", "Al* 0.00 1.86 1.69 → -0.08 1.84 1.89", "Al* 1.56 0.90 4.13 → 1.56 0.89 3.91", "N* 0.00 -1.83 1.03 → 0.04 -1.77 1.04", "N* -1.58 0.91 1.03 → -1.50 0.92 1.03", "Al* -1.71 0.99 -0.97 → -1.54 0.91 -0.90", "Al* 0.00 -1.98 -0.97 → 0.02 -1.78 -0.89", "N* -1.54 -0.89 -1.44 → -1.55 -0.90 -1.44", "Al 3.14 1.81 -3.40 → 3.25 1.87 -3.60", "Al 1.56 -0.90 -3.36 → 1.55 -1.06 -3.60", "Al 0.00 1.80 -3.36 → -0.14 1.87 -3.61", "Al -1.61 -0.93 1.69 → -1.54 -0.89 1.61", "N 3.11 1.79 3.53 → 3.22 1.85 3.75", "N 1.55 -0.90 3.56 → 1.56 -1.03 3.75", "N 0.00 1.79 3.56 → -0.10 1.85 3.77", "Al 4.70 0.91 -0.86 → 4.63 0.91 -0.88", "Al 3.13 3.61 -0.86 → 3.10 3.56 -0.89", "Al 0.00 3.58 -0.86 → -0.01 3.56 -0.90", "N 4.66 0.90 1.03 → 4.62 0.91 1.04", "N 3.11 3.59 1.03 → 3.10 3.53 1.04", "N 0.00 3.60 1.04 → 0.00 3.53 1.04", "Al 3.10 -1.79 -0.86 → 3.08 -1.78 -0.88", "N 3.12 -1.80 1.04 → 3.07 -1.77 1.04"]}, "run_times": ["r²SCAN single point, in the DFT code, 2 runs (97 atoms): 8 to 9 s each on 16 vCPUs (AMD EPYC).", "HSE06 single point, in the DFT code, 2 runs (97 atoms): 29 to 37 s each on 16 vCPUs (AMD EPYC).", "RPA+ single point on r²SCAN's orbitals, in the DFT code, 2 runs (97 atoms): 459 to 463 s each on 32 vCPUs (AMD EPYC).", "RPA+ single point on HSE06's orbitals, in the DFT code, 2 runs (97 atoms): 594 to 623 s each on 32 vCPUs (AMD EPYC).", "CCSD(T) within RPA+ single point on HSE06's orbitals, in the DFT code, 2 runs (97 atoms): 2,846 to 3,055 s each on 32 vCPUs (AMD EPYC)."]}